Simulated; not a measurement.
{"formula": "HfFe4As2", "space_group": "P4_2/mnm", "property": "orbital make-up of the electronic states", "method": {"name": "r²SCAN, with Löwdin's projections of the states", "program": "our DFT code", "known_error": "In our tests on 61 crystals, our DFT code and VASP agreed within 0.05 eV on a centre and 1 point on a share nine times in ten, but another choice of orbitals often changes a share by 10 to 60% of itself, and typically moves a centre by 0.1 eV, or by 0.3 for an early metal's d and 0.7 for a metal's p."}, "notes": ["Our DFT code projects the states on free atoms' orbitals, made orthogonal by Löwdin's method, and our own script averages over energy, so counts and shares are approximate.", "A shell's centre is the mean energy of the middle 80% of its filled states, over all its element's atoms, and its marks are the means around their 10% and 90% points. Its count includes its share of the bonds, so a formally empty shell has one too.", "Energies are from the Fermi level, and states are counted down to −12 eV, or −17 for Hf 5d, As 4s and As 4p. A shell may have gaps between its marks, so its centre is a mean and needn't be a level. Weight in a distant band can pull a mark far out, and the centre too.", "Densities of states are of both spins, and are converged to about 5%, except beside narrow peaks and in dips. Those at the Fermi level are averaged over about 0.1 eV, so beside a steep edge they take in its tail.", "The rest of the states lies in shells that aren't named, such as most elements' outer s, or in no orbital, as between the atoms. Most metals' empty p shells aren't projected on, so their neighbours' counts and shares take in part of that weight.", "These states are calculated without spin–orbit coupling, which would split Hf 5d.", "The remaining notes are on the crystal's structure and ground state.", "r²SCAN puts the magnetic metals Cr, Fe and Co too low in energy beside many of their compounds, so one that has been made can seem unstable, most of all where that element is among its competing phases.", "r²SCAN can give a metal moments that are too large, or that the real one lacks, and can choose the wrong order."], "structure": {"cell": {"a": 7.111, "c": 3.848}, "sites": [["Hf", "2a", 0, 0, 0], ["Fe", "8i", 0.1503, 0.5954, 0], ["As", "4f", 0.2912, 0.2912, 0]], "relaxed_in": "r²SCAN", "starting_structure": "a calculated one, made by putting other elements into a structure from the Materials Project or the Crystallography Open Database and relaxing it with the learned potential PET-OMat"}, "values": {"filled_shells": {"Hf 5d": {"electrons_per_atom": 3.3, "centre_eV": -3.08, "lower_mark_eV": -8.5, "upper_mark_eV": -0.7}, "Fe 3d": {"electrons_per_atom": 6.8, "centre_eV": -2.71, "lower_mark_eV": -5.0, "upper_mark_eV": -0.8}, "As 4s": {"electrons_per_atom": 1.5, "centre_eV": -12.93, "lower_mark_eV": -13.6, "upper_mark_eV": -8.8}, "As 4p": {"electrons_per_atom": 3.9, "centre_eV": -5.22, "lower_mark_eV": -7.2, "upper_mark_eV": -1.8}}, "states_at_the_fermi_level_per_eV_per_atom": 0.59, "mean_states_per_eV_per_atom_in_ranges_from_the_fermi_level": {"−1.5 to 0 eV": 0.76, "−0.3 to 0 eV": 0.52, "0 to 0.3 eV": 0.62, "0 to 1.5 eV": 0.67}, "shares_at_the_fermi_level_percent": {"Fe 3d": 76, "Hf 5d": 10, "As 4p": 6, "As 4s": 1, "the rest": 7}, "states_at_the_fermi_level_per_eV_per_atom_of_its_element": {"Hf 5d": 0.42, "Fe 3d": 0.78, "As 4s": 0.017, "As 4p": 0.12}}, "ground_state": {"method": "r²SCAN", "program": "our DFT code", "energy_above_hull_meV_per_atom": 91, "magnetic_order": "ferromagnetic"}, "notes_on_the_results": {"notes": ["Within 1.5 eV of the Fermi level the density of states, per eV and atom and averaged over about 0.1 eV, is highest (1.16) at the lower end of that range. Within 1.5 eV of the Fermi level it is lowest (0.46) at −0.15 eV."]}, "run_times": {"this_property": ["Our DFT code, r²SCAN single point with density of states (14 atoms, 225 k-points, 1,377-point k-mesh for the density of states, spin-polarised): 31 s on 16 vCPUs (AMD EPYC)."]}}